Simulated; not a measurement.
{"formula": "Ni(IO3)2·2H2O", "space_group": "Pbca", "property": "relaxed structure and formation energy", "method": {"name": "r²SCAN+rVV10", "program": "dft", "known_error": "On layered crystals in our tests, it missed measured formation enthalpies by 0.08 eV per atom and volumes by 1.9% on average. Its competing phases and elements may have used any of our builds. Put on one zero, their energies agreed within 0.13 meV per atom in nine of ten, but about one magnetic run in fifty ended in another state."}, "notes": ["The values with spin–orbit coupling rest on a further run, with no atom moved and the spins started along c. All the others leave it out.", "The hull is built from a list of measured and predicted phases of these elements, in the same method. Most of those were relaxed by a learned potential and then loosely by DFT, which in a few left the potential's cell as it was.", "In our tests the cohesive energies of 22 transition metals missed by 0.4 eV per atom on average, and a compound carries its elements' errors in proportion.", "The formation energy leaves out zero-point energy, which matters with so much hydrogen.", "A label such as H1 counts that element's sites, in the structure's order.", "Our list of phases has no other structure of this formula, so none was compared.", "Without a U, the gap in r²SCAN+rVV10 of a compound with moments on an open d shell can be several times too narrow.", "r²SCAN+rVV10 can choose the wrong magnetic order, or give one to a crystal that really has none."], "structure": {"cell": {"a": 6.508, "b": 9.048, "c": 11.988}, "sites": [["Ni", "4a", 0, 0, 0], ["H", "8c", 0.2743, 0.0669, 0.1473], ["H", "8c", 0.249, 0.6053, 0.645], ["I", "8c", 0.2149, 0.2252, 0.3649], ["O", "8c", 0.0527, 0.7104, 0.4492], ["O", "8c", 0.1725, 0.7222, 0.2265], ["O", "8c", 0.1758, 0.0761, 0.8719], ["O", "8c", 0.2413, 0.0183, 0.5971]], "relaxed_in": "r²SCAN+rVV10", "before_relaxation": {"source": "a measured one from the Crystallography Open Database", "space_group": "Pbca", "cell": {"a": 6.584, "b": 9.15, "c": 12.209}, "sites": [["Ni", "4a", 0, 0, 0], ["H", "8c", 0.217, 0.051, 0.133], ["H", "8c", 0.24, 0.588, 0.626], ["I", "8c", 0.2209, 0.2288, 0.3655], ["O", "8c", 0.0554, 0.7089, 0.4512], ["O", "8c", 0.1625, 0.7256, 0.2305], ["O", "8c", 0.1879, 0.0764, 0.8768], ["O", "8c", 0.2478, 0.0157, 0.6012]]}}, "values": {"formation_energy_eV_per_atom": -0.78, "energy_above_hull_meV_per_atom": 0, "cohesive_energy_eV_per_atom": 3.44, "band_gap_eV": 2.32, "gap_is_direct": true, "least_direct_gap_eV": 2.32, "density_g_per_cm3": 4.18, "volume_Å3_per_atom": 11.77, "magnetic_order": "antiferromagnetic", "kind_of_order_is_decided_in_this_method": true, "net_moment_μB_per_formula_unit": 0.0, "formation_energy_with_spin_orbit_eV_per_atom": -0.772, "band_gap_with_spin_orbit_eV": 2.24, "dimensions_of_bonding": 2, "is_polar": false, "nearest_neighbours_Å": {"H–O": 0.98, "I–O": 1.81, "Ni–O": 2.03}, "neighbours": {"Ni": "6 O (4 at 2.03 and 2 at 2.05 Å) [NiO₆ octahedron]", "H1": "1 O at 0.98 Å, facing 1 O at 1.73 Å (O–H···O 173°)", "H2": "1 O at 0.98 Å, facing 1 O at 1.91 Å (O–H···O 168°)", "I": "3 O (1 at 1.81 and 2 at 1.82 Å) [IO₃ trigonal pyramid]", "O1 and O3": "1 I at 1.82 Å and 1 Ni at 2.03 Å (I–O–Ni 112 to 117°)", "O2": "1 H at 1.73 Å (bonded to another atom) and 1 I at 1.81 Å", "O4": "2 H at 0.98 Å (106° apart) and 1 Ni at 2.05 Å"}, "lowest_mixture_of_other_formulas": [{"formula": "Ni(IO3)2·4H2O", "space_group": "P2_1/c", "share_of_atoms": 0.7, "formation_energy_eV_per_atom": -0.864, "structure_is_from": "the Materials Project"}, {"formula": "Ni(IO3)2", "space_group": "P2_1", "share_of_atoms": 0.3, "formation_energy_eV_per_atom": -0.583, "structure_is_from": "the Materials Project"}], "energy_above_that_mixture_meV_per_atom": -1}, "measured": ["The calculation began from the structure of COD 1523950 (Abrahams et al., Journal of Chemical Physics 59, 2007, 1973).", "Measured: density 4.01 g/cm³ (β, 298 K, pycnometry in toluene).", "Measured: formation enthalpy -263.9 kcal/mol for Ni(IO3)2(H2O)2 (β, 298 K).", "Measured: volume 12.27 Å³/atom (diffraction).", "Measured: volume 12.26 Å³/atom (diffraction)."], "notes_on_the_results": {"notes": ["DFT reaches this structure both by itself and after a learned potential has taken the relaxation's first steps. No distortion of lower symmetry was looked for, except any that an order of spins or orbitals brings, so the crystal may be unstable against one.", "Through its 6 O, Ni shares corners with 4 I. Through its 3 O, I shares corners with 2 Ni.", "The strongest bonds, judged by their lengths, form layers, and the shortest contact between those is H–O at 1.73 Å. Between atoms other than H it is O–O at 2.71 Å.", "The formation energy is relative to ferromagnetic fcc Ni, H₂ molecules, solid I₂ and O₂ molecules.", "The relaxed crystal is itself among the listed phases, one from the Materials Project, and the Materials Project or the COD lists a sample in its space group.", "The band gap is direct, at Γ."]}, "run_times": {"relaxation_and_ground_state": ["The learned potential PET-OMat, first guess at the structure, which DFT may not use (60 atoms): 14 s on 4 vCPUs (AMD EPYC).", "r²SCAN+rVV10 single point, 14 runs: from 11 s (60 atoms, 18 k-points, light settings) to 40 s (120 atoms, 8 k-points, spin-polarised, light settings) on 16 vCPUs, summing to 5.1 min.", "r²SCAN+rVV10 relaxation, 4 runs (60 atoms, spin-polarised): from 38 s to 58 s (both of those: 60 k-points, 2 steps) on 16 vCPUs (AMD EPYC), summing to 3.1 min.", "r²SCAN+rVV10 single point with band energies, 4 runs (60 atoms, spin-polarised): from 25 s (12 k-points, bands at 16 k-points) to 67 s (60 k-points, bands at 50 k-points) on 16 vCPUs (AMD EPYC), summing to 3.3 min.", "r²SCAN+rVV10+SOC single point with band energies (60 atoms, 12 k-points, bands at 16 k-points): 92 s on 16 vCPUs (AMD EPYC).", "Together these used 3.5 vCPU-hours."]}}